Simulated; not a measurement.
{"formula": "CdIrF6", "space_group": "R-3", "property": "magnetic ordering temperature, exchange couplings and magnons", "method": {"name": "r²SCAN fit to collinear orders' energies, with a classical Monte Carlo", "program": "The DFT code and UppASD 6.0.2", "known_error": "On insulators in our tests, it came within a quarter of the measured ordering temperature for 8 of 17, and was mostly too high."}, "notes": ["These values belong to the calculated collinear order, which may well not be the real one, and another order would have others.", "The couplings are from the energies of collinear orders, with the relaxed crystal held. 18 runs were made, in cells of up to 32 atoms. The k-meshes have 48 to 98 points.", "The model leaves out anisotropy, which can hold a collinear order against a small gain.", "The Curie–Weiss temperature is much rougher than an ordering temperature, and can have the wrong sign where couplings compete.", "A coupling's neighbours are the number of such pairs that an atom of its first site has, on average.", "With the same couplings, quantum spins S would have mean-field and Curie–Weiss temperatures (S + 1)/S times as large as these classical ones.", "The values leave out spin–orbit coupling.", "The remaining notes are on the crystal's structure and ground state.", "The magnetic orders were compared without spin–orbit coupling, which is strong on Ir, and can change which is lowest.", "r²SCAN can choose the wrong magnetic order, or give one to a crystal that really has none."], "caution": "Some of these results are doubtful; see the notes after them.", "values": {"curie_temperature_K": null, "mean_field_temperature_K": null, "curie_weiss_temperature_K": -0.71, "model_keeps_the_order": false, "magnon_bandwidth_meV": null, "mean_spins_with_what_they_induce_μB": {"Ir": 1.0}, "chief_couplings": [{"pair": "Ir–Ir", "distance_Å": 5.14, "neighbours": 6, "J_meV": -0.01}, {"pair": "Ir–Ir", "distance_Å": 5.71, "neighbours": 6, "J_meV": -0.01}, {"pair": "Ir–Ir", "distance_Å": 7.68, "neighbours": 6, "J_meV": -0.01}, {"pair": "Ir–Ir", "distance_Å": 8.91, "neighbours": 6, "J_meV": 0.0}, {"pair": "Ir–Ir", "distance_Å": 9.25, "neighbours": 6, "J_meV": 0.0}]}, "structure": {"cell": {"a": 5.143, "c": 14.626}, "sites": [["Cd", "3a", 0, 0, 0], ["Ir", "3b", 0, 0, 0.5], ["F", "18f", -0.0081, 0.3008, 0.5784]], "relaxed_in": "r²SCAN", "starting_structure": "a calculated one, made by putting other elements into a structure from the Materials Project or the Crystallography Open Database and relaxing it with the learned potential PET-OMat"}, "ground_state": {"method": "r²SCAN", "program": "dft", "energy_above_hull_meV_per_atom": 0, "magnetic_order": "ferromagnetic", "kind_of_order_is_decided_in_this_method": false}, "notes_on_the_results": {"notes": ["They are fitted to E = −Σ J e·e over pairs of unit vectors, so a positive J favours parallel spins. There are 6 couplings, out to 9.2 Å, which take in those of longer bonds. Of the couplings, 1 is too small to tell from none, and taken as none. The fit misses the energies by 0.00 meV per spin, where those energies span 0.14 meV per spin. One of the orders lies 0.14 meV per spin below the calculated order.", "All of one atom's couplings add up to: Ir −0.18 meV.", "Cooled in UppASD, the model ends in another collinear order, 0.14 meV per spin below this order. In that state the Ir–Ir pairs at 5.71 Å that are parallel in this order have a mean cosine of −1.00, and the Ir–Ir pairs at 7.68 Å that are parallel in this order have a mean cosine of −1.00.", "In a classical Monte Carlo (UppASD) the cooled state orders at 0.28 K, against 0.37 K in mean field. Since that state isn't the collinear order that was calculated, neither of its temperatures is given as a value.", "The remaining notes are on the crystal's structure and ground state.", "The magnetic order is undecided, since the lowest states are too close to rank with confidence.", "The gap depends on the order: in r²SCAN and on the same k-points, another state, with opposed spins and no net moment, has a gap that is 0.09 eV wider.", "Without a U, the gap in r²SCAN of a compound with moments on an open d shell can be several times too narrow.", "Spin–orbit coupling takes the ground state's largest spin moment from 0.52 to 0.31 μB."]}, "run_times": {"this_property": ["r²SCAN single point, 2 runs (16 atoms, 98 k-points, spin-polarised): 21 to 39 s each on 4 vCPUs (Intel Xeon).", "r²SCAN single point, 16 runs (spin-polarised): from 12 s (32 atoms, 48 k-points) to 52 s (32 atoms, 60 k-points) on 16 vCPUs, summing to 7.7 min.", "UppASD, classical Heisenberg Monte Carlo temperature scan with the model's ground state (1 spin and 15 couplings per cell, supercells of some thousands of spins): 27 s on 16 vCPUs (AMD EPYC).", "Together these used 2.2 vCPU-hours."]}}